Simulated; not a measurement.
{"material": "amorphous Sn₈₀Hf₂₀ oxide", "family": "amorphous oxide semiconductors", "design": {"base": "Sn", "second": "Hf", "second_percent": 20, "third": null, "third_percent": 0, "fourth": null, "fourth_percent": 0}, "nominal_atomic_percent": {"Hf": 6.67, "O": 66.67, "Sn": 26.67}, "method": "One cell of this glass, which learned potentials quenched from the melt and DFT then relaxed. One cell's values scatter about the glass's. Springs kept the hot anions from pairing. So fast a quench leaves more disorder than a real glass has, and the composition may really crystallise or unmix. VASP then calculated the cells in r²SCAN+rVV10 at one k-point, without spin. A cell counts as relaxed if no force is over 0.15 eV/Å. A learned potential proposes how the ions follow a strain or a field, and directions in which it slides are pinned. That can leave one cell's modulus a fifth too high. The moduli are Voigt's averages, an upper bound. Neighbours are counted within 1.32 times the cation's usual distance to its three nearest anions, and their means are over the cations. The mean bond length averages each kind of bond's median. The formation energy is from the elements' crystals and molecules, whose runs had their own cutoff and k-meshes, with no correction. The electrons' responses are plain r²SCAN's. ε∞ is from our DFT code, by perturbation theory on a 3×3×3 mesh, with the cells as VASP had relaxed them. The ions' part of κ is VASP's, with Born charges from a finite field at one k-point. The spectrum is VASP's, of independent electrons on a 3×3×3 mesh, with the empty bands raised by HSE06's shift. Tauc's line is fitted where α is 30,000 to 200,000 per cm, and no gap is given where it ends well below the cells' lowest transitions. The index is at 633 nm, from our DFT code's ε∞, with that spectrum's dispersion.", "check_against_measurements": {"summary": "Against measurements on dense films and bulk glasses of oxides and oxynitrides, this method's mean error, and its root-mean-square error in a change, were: density 1% low and 5% (45 cases); Young's modulus 18% low and 21% (29 cases); index 1% high and 3% (34 cases); dielectric constant κ 3% low and 37% (76 cases); Tauc gap 13% low and 23% (31 cases, and 1 with no value). Over amorphous materials of all sorts, they were 1% high and 2% for 50 bond lengths, and 1% high and 13% for 53 coordination numbers. No formation energy or thermal conductivity was compared. Those cases had ε∞ from VASP's finite field at one k-point, so the index and κ with our DFT code's ε∞ haven't been compared with measurements.", "properties": {"density": {"bar": "met", "least_change_taken_as_resolved": "12%"}, "Young's modulus": {"bar": "missed, with an error in a change of 21% (23% among films), against a bar of 11% and 64% for predicting no change", "least_change_taken_as_resolved": "26%"}, "refractive index": {"bar": "missed, with an error in a change of 4.1% among films, against a bar of 3.5% and 19% for predicting no change", "least_change_taken_as_resolved": "7%"}, "dielectric constant κ": {"bar": "missed, with an error in a change of 37% (45% among films), against a bar of 15% and 90% for predicting no change", "least_change_taken_as_resolved": "57%"}, "mean bond length": {"bar": "missed, with an error in a change of 2.7% among films, against a bar of 2% and 22% for predicting no change", "least_change_taken_as_resolved": "4%"}, "mean coordination number": {"bar": "missed, with an error in a change of 13% (15% among films), against a bar of 10% and 69% for predicting no change", "least_change_taken_as_resolved": "17%"}}}, "atoms_in_the_cell": {"Hf": 7, "O": 68, "Sn": 27}, "density_g_per_cm3": 7.312, "youngs_modulus_gpa": 157.234, "mean_coordination": 6.118, "mean_bond_length_angstrom": 2.088, "formation_energy_ev_per_atom": -2.164, "static_dielectric_constant": 14.816, "refractive_index": 2.123, "bulk_modulus_gpa": 140.854, "shear_modulus_gpa": 59.833, "electronic_dielectric_constant": 4.334, "hse06_gap_between_levels_at_gamma_ev": 2.876, "failures": [], "structure_from_the_learned_potential": {"cubic_cell_side_angstrom": 10.808, "positions_angstrom": {"Hf": [[8.207, 8.914, 0.8], [9.315, 0.531, 9.277], [1.205, 8.364, 1.057], [4.975, 6.446, 4.836], [2.102, 10.465, 3.64], [5.983, 10.783, 9.759], [6.98, 1.719, 1.379]], "O": [[3.168, 0.302, 5.487], [8.797, 4.918, 0.486], [2.676, 2.308, 10.472], [1.539, 9.16, 9.995], [2.005, 6.061, 8.336], [9.235, 5.621, 8.569], [8.835, 2.296, 0.067], [7.853, 7.45, 10.163], [0.19, 8.069, 7.773], [0.7, 9.94, 5.184], [5.946, 1.96, 10.168], [5.597, 6.223, 0.225], [1.106, 4.487, 4.6], [8.518, 10.003, 5.093], [2.316, 10.304, 1.439], [2.681, 9.59, 7.395], [0.366, 4.244, 7.25], [0.231, 0.779, 10.713], [3.998, 7.465, 8.989], [1.623, 6.285, 1.632], [6.193, 2.167, 3.414], [2.859, 3.756, 7.747], [4.002, 10.33, 10.181], [8.488, 7.741, 7.244], [3.063, 1.444, 3.168], [9.402, 9.383, 9.851], [3.58, 3.978, 1.906], [4.891, 0.824, 8.016], [0.606, 3.432, 2.093], [0.905, 1.993, 5.598], [3.343, 7.921, 1.0], [4.458, 9.581, 3.286], [3.657, 3.45, 4.804], [7.539, 0.887, 8.444], [5.41, 0.57, 1.307], [3.171, 6.237, 3.7], [4.913, 8.361, 5.602], [0.275, 4.105, 10.241], [3.95, 5.767, 6.456], [6.224, 3.642, 1.084], [10.047, 9.238, 1.752], [1.462, 6.932, 5.797], [3.419, 5.045, 10.466], [5.939, 9.271, 8.324], [5.453, 6.031, 2.799], [5.919, 2.599, 6.02], [9.101, 5.257, 5.562], [5.782, 0.068, 5.392], [6.47, 5.154, 5.563], [10.357, 5.929, 2.923], [0.371, 0.618, 2.997], [8.764, 1.319, 2.466], [8.035, 7.169, 2.007], [6.035, 8.993, 0.274], [7.772, 0.066, 0.117], [5.144, 3.84, 8.945], [10.232, 10.605, 7.472], [6.124, 6.226, 8.104], [10.709, 7.092, 10.766], [10.174, 2.331, 8.585], [10.01, 7.853, 4.511], [1.805, 1.127, 8.417], [1.565, 8.57, 3.081], [7.503, 9.79, 2.653], [6.974, 7.454, 4.576], [7.878, 4.692, 3.162], [7.743, 3.732, 7.971], [8.784, 2.469, 5.097]], "Sn": [[7.786, 5.72, 7.107], [6.351, 9.344, 4.251], [5.94, 7.602, 9.54], [4.044, 5.441, 8.515], [1.291, 0.359, 6.667], [6.196, 2.404, 7.985], [9.111, 3.84, 9.521], [1.165, 6.77, 3.886], [2.102, 8.014, 8.417], [9.576, 7.525, 9.086], [8.642, 6.499, 3.881], [10.754, 5.303, 1.036], [10.409, 1.839, 1.449], [10.346, 3.452, 5.647], [2.331, 3.336, 3.331], [9.434, 10.362, 3.373], [4.432, 3.309, 0.032], [9.864, 8.93, 6.244], [7.16, 3.472, 4.628], [2.187, 0.321, 10.277], [3.77, 6.024, 1.575], [4.614, 9.968, 6.858], [1.326, 3.09, 8.823], [4.351, 9.651, 1.312], [4.598, 1.67, 4.685], [2.017, 5.137, 6.433], [7.003, 5.495, 1.456]]}}, "structure_relaxed_by_dft": {"cubic_cell_side_angstrom": 10.797, "positions_angstrom": {"Hf": [[8.199, 8.901, 0.799], [9.307, 0.531, 9.272], [1.188, 8.359, 1.058], [4.966, 6.435, 4.827], [2.119, 10.443, 3.642], [5.97, 10.773, 9.754], [6.977, 1.708, 1.38]], "O": [[3.171, 0.308, 5.485], [8.788, 4.912, 0.488], [2.67, 2.304, 10.474], [1.529, 9.152, 9.991], [1.996, 6.05, 8.338], [9.225, 5.617, 8.558], [8.83, 2.29, 0.07], [7.842, 7.442, 10.154], [0.187, 8.069, 7.769], [0.72, 9.917, 5.186], [5.943, 1.957, 10.164], [5.589, 6.216, 0.221], [1.103, 4.47, 4.593], [8.506, 10.015, 5.098], [2.307, 10.294, 1.442], [2.68, 9.576, 7.389], [0.356, 4.238, 7.246], [0.229, 0.773, 10.707], [3.993, 7.456, 8.973], [1.631, 6.285, 1.606], [6.188, 2.154, 3.398], [2.855, 3.744, 7.732], [3.991, 10.314, 10.162], [8.467, 7.738, 7.228], [3.061, 1.446, 3.159], [9.391, 9.372, 9.847], [3.574, 3.975, 1.894], [4.887, 0.819, 8.012], [0.604, 3.43, 2.084], [0.896, 1.982, 5.599], [3.342, 7.92, 1.007], [4.439, 9.584, 3.294], [3.681, 3.461, 4.789], [7.53, 0.885, 8.44], [5.393, 0.567, 1.293], [3.168, 6.232, 3.694], [4.906, 8.349, 5.607], [0.279, 4.113, 10.223], [3.934, 5.77, 6.444], [6.221, 3.637, 1.086], [10.037, 9.237, 1.749], [1.433, 6.926, 5.8], [3.421, 5.031, 10.442], [5.946, 9.259, 8.313], [5.445, 6.016, 2.793], [5.914, 2.597, 6.01], [9.095, 5.251, 5.556], [5.783, 0.069, 5.393], [6.461, 5.152, 5.546], [10.353, 5.941, 2.914], [0.374, 0.61, 2.997], [8.756, 1.323, 2.473], [8.03, 7.163, 2.002], [6.031, 8.983, 0.277], [7.767, 0.067, 0.121], [5.139, 3.823, 8.923], [10.225, 10.598, 7.471], [6.12, 6.211, 8.096], [10.684, 7.088, 10.763], [10.165, 2.328, 8.58], [9.985, 7.869, 4.502], [1.804, 1.126, 8.416], [1.553, 8.56, 3.08], [7.494, 9.788, 2.651], [6.958, 7.446, 4.557], [7.878, 4.684, 3.158], [7.74, 3.726, 7.956], [8.773, 2.462, 5.085]], "Sn": [[7.779, 5.716, 7.093], [6.347, 9.34, 4.254], [5.931, 7.593, 9.526], [4.047, 5.428, 8.495], [1.299, 0.354, 6.666], [6.195, 2.394, 7.972], [9.101, 3.838, 9.514], [1.173, 6.765, 3.883], [2.097, 8.005, 8.419], [9.561, 7.52, 9.071], [8.638, 6.495, 3.877], [10.749, 5.296, 1.033], [10.403, 1.829, 1.457], [10.333, 3.444, 5.644], [2.342, 3.339, 3.327], [9.425, 10.352, 3.375], [4.433, 3.296, 0.03], [9.854, 8.929, 6.241], [7.148, 3.466, 4.613], [2.185, 0.32, 10.269], [3.771, 6.02, 1.551], [4.613, 9.95, 6.858], [1.33, 3.088, 8.822], [4.346, 9.64, 1.313], [4.596, 1.668, 4.68], [2.002, 5.138, 6.436], [6.996, 5.488, 1.454]]}}, "run_times": ["melt and quench on the learned potential PET-MAD-S 1.6, 6 runs (99 to 102 atoms): 2,344 to 3,957 s each on 16 vCPUs (AMD EPYC, Intel Xeon).", "r²SCAN response to a field in our DFT code, 4 runs (99 to 102 atoms): 30 to 41 s each on one H100."]}